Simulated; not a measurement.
{"fragment": "Ru", "formula": "Ru", "face": "Ru(10-15)", "about": "Part of a network of reactions for the thermal atomic layer deposition of Ru on itself. The slab was cut from the crystal at rev-vdW-DF2's lattice (a = 2.711, c = 4.276 Å), and is 7.2 Å thick, with its lowest 50% of atoms held. It has narrow (0001) terraces, between steps of both close-packed sorts. In rev-vdW-DF2's tests of this slab with Cl, CO and an adatom, a finer k-mesh than the energies' moved an energy of adsorption by up to 0.01 eV (0.6%), a wider cell (where the site was the same) by 0.01 eV (0.6%), and more held layers by 0.13 eV (7.0%), where the percentages are of those energies' mean size.", "method": "Plane-wave PAW DFT. rev-vdW-DF2 made the structures and vibrations, from starts that learned potentials proposed, and r²SCAN+rVV10, optB88-vdW and RPBE are single points on those structures. optB88-vdW is close kin to rev-vdW-DF2, so their agreement shows little, and RPBE has no dispersion, so it binds large fragments too weakly. A star marks what is adsorbed. Each fragment is alone in its cell on a clean face, where a film that grows is crowded and rough. Energies are electronic, with no zero-point energy unless they say so. The slab is Ru80, with its lowest 40 atoms held, in a cell of 1.35 nm² by 20 Å, with a dipole correction. Its k-mesh is 2×2 shifted for structures and 3×3 for energies, which are extrapolated from a Gaussian smearing of 0.2 eV. Each energy had a search for lower electronic states. rev-vdW-DF2's also tested for a magnet, and the other methods have spin only where it found one. Free molecules and solids were relaxed in rev-vdW-DF2 too, in cells and meshes of their own, and each method has one cutoff for them and the slab. Atoms count as bonded within 1.22 times the sum of their covalent radii plus 0.1 Å, and hollows of different stacking aren't told apart. Wavenumbers are with the slab held still, so by the reduced mass the stretch of a bond to one of its atoms is too low, by up to about half where that atom is much the lighter.", "search": "The learned potential PET-MAD relaxed 32 starts, which were made by docking it at random sites. Another learned potential relaxed 48 more starts. DFT relaxed 2 of the proposed structures.", "known_errors": ["Against 9 binding energies of H, O and small molecules on Ru, Rh and Ir, derived from measurements, the mean absolute error was 0.33 eV (29% of the mean size) in rev-vdW-DF2, 0.49 (43%) in r²SCAN+rVV10, 0.33 (29%) in optB88-vdW and 0.29 (25%) in RPBE. In rev-vdW-DF2, all of them were too strong. RPBE's error is mostly that of NH₃ and two alkanes, which it binds too weakly or not at all. In rev-vdW-DF2, 7 differences between them of over 0.2 eV (0.61 on average) were 25% off, and 100% had the right sign. So rev-vdW-DF2 missed our pass mark (0.2 eV and 25%, with differences under 50% off and 85% right in sign). Trends between faces are barely tested. No measured case had a halogen, a precursor or a large ligand, or was on Mo or a compound.", "A random 75 early fragments were searched again, about three times as hard and from another seed. In rev-vdW-DF2 that found a state over 0.1 eV lower (3% of a mean formation energy) in 6 of them, by at most 0.8 eV. The larger ones among them had had about 50 to 65 starts on PET-MAD, where later ones have 112."], "formation_energy_eV": {"reaction": "Ru(solid) → Ru*", "rev-vdW-DF2": 0.42, "r²SCAN+rVV10": 0.42, "optB88-vdW": 0.39, "RPBE": 0.36, "range": "0.06 eV, 15% of their mean size (0.03 eV without RPBE)", "signs": "agree"}, "in_rev-vdW-DF2": {"bonded": "Ru to 5 Ru", "bonds_to_the_slab_Å": {"Ru1–Ru(s)": [2.48, 2.48, 2.57, 2.58, 2.65]}, "bader_charge_e": -0.06, "work_function_eV": {"clean": 4.87, "with_it": 4.81}, "d_band_centre_of_the_bonded_atoms_when_clean_eV": -1.45, "largest_move_of_a_slab_atom_Å": 0.08, "wavenumbers_cm-1": "119 125 194", "poses_and_their_eV_above_it_on_the_structures_mesh": [["Ru to 5 Ru", 0.0], ["Ru to 5 Ru", 0.4]], "structure_Å": "Ru1 0.00 0.00 0.55; Ru(s) 0.06 -1.43 -1.48; Ru(s) -0.25 1.41 -1.47; Ru(s) -2.33 -0.25 -0.69; Ru(s) 2.23 -1.10 -0.13; Ru(s) 1.94 1.55 -0.13"}, "run_times": ["a search for a fragment's poses with the learned potential PET-MAD (81 atoms): 81 s on 16 vCPUs (AMD EPYC).", "relaxations with a learned potential, and not DFT (81 atoms): 6 s on one shared H100.", "rev-vdW-DF2 relaxation of a slab, 3 runs (80 to 81 atoms): 45 to 363 s each on 16 vCPUs (AMD EPYC, Intel Xeon).", "rev-vdW-DF2 single point on a slab, with a search for lower electronic states, 3 runs (80 to 81 atoms): 34 to 343 s each on 16 vCPUs (AMD EPYC).", "r²SCAN+rVV10 single point on a slab, with a search for lower electronic states, 2 runs (80 to 81 atoms): 133 to 189 s each on 16 vCPUs (AMD EPYC).", "optB88-vdW single point on a slab, with a search for lower electronic states, 2 runs (80 to 81 atoms): 45 to 62 s each on 16 vCPUs (AMD EPYC).", "RPBE single point on a slab, with a search for lower electronic states, 2 runs (80 to 81 atoms): 31 to 111 s each on 16 vCPUs (AMD EPYC, Intel Xeon).", "rev-vdW-DF2 force constants of an adsorbate by finite differences in the DFT code (81 atoms): 122 s on 16 vCPUs (AMD EPYC)."]}